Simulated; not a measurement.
{"formula": "Bi2Cu2Al2S3Cl8", "space_group": "P6_3/m", "property": "band gap under pressure", "method": {"name": "r²SCAN+rVV10, from cells of slightly less and more volume with the shape and atoms relaxed, at 0 K", "program": "dft", "known_error": "In our tests of r²SCAN on nine mostly stiff crystals without moments, the gap's dE/d ln V was on average 1.0 eV from the measured one and its dE/dP 7 meV per GPa, though a soft crystal's error per GPa can be many times that."}, "notes": ["Its molecules, chains or layers are only weakly bound to one another, so the modulus, and any slope per GPa, is rough.", "The slopes leave out spin–orbit coupling, which can change them.", "The remaining notes are on the crystal's structure and ground state.", "r²SCAN+rVV10 puts Cu's and Ag's filled d levels too high, so such a compound's gap is typically 1 to 2 eV too narrow, and can close.", "With spin–orbit coupling a gap in r²SCAN+rVV10 is usually too narrow, so it needn't be nearer the real one than the gap without."], "caution": "Some of these results are doubtful; see the notes after them.", "structure": {"cell": {"a": 6.538, "c": 22.747}, "sites": [["Bi", "4f", "1/3", "2/3", 0.6738], ["Cu", "2a", 0, 0, 0.25], ["Cu", "2c", "1/3", "2/3", 0.25], ["Al", "4f", "1/3", "2/3", 0.0775], ["S", "6h", 0.3532, 0.0203, 0.25], ["Cl", "4f", "1/3", "2/3", 0.515], ["Cl", "12i", 0.0871, 0.7592, 0.1146]], "relaxed_in": "r²SCAN+rVV10", "starting_structure": "a calculated one from the Materials Project"}, "values": {"gap_slope_with_pressure_meV_per_GPa": null, "gap_slope_with_log_volume_eV": null, "least_direct_gap_slope_with_log_volume_eV": null, "hydrostatic_bulk_modulus_GPa": 23.9}, "ground_state": {"method": "r²SCAN+rVV10", "program": "dft", "energy_above_hull_meV_per_atom": 8, "band_gap_eV": 1.44, "band_gap_with_spin_orbit_eV": 0.84, "magnetic_order": "none"}, "notes_on_the_results": {"notes": ["With 2% less and more volume (steps of 0.02 in ln V), and the shape and atoms relaxed, the pressure changes by +0.54 and −0.42 GPa, which is a bulk modulus of 23.9 GPa. Each 1% of volume changes a by 0.15% and c by 0.70%.", "The r²SCAN+rVV10 gap changes by +9 meV when squeezed and by +6 meV when stretched. Those make no single slope. The squeezed side alone gives a dE/d ln V of −0.44 eV and the stretched side 0.30, and neither counts as a result.", "The least direct gap changes by +9 meV when squeezed and by +6 meV when stretched. Those make no single slope. The squeezed side alone gives a dE/d ln V of −0.44 eV and the stretched side 0.30, and neither counts as a result.", "The remaining notes are on the crystal's structure and ground state.", "The ground state's band edges weren't searched for again with spin–orbit coupling, so its gap with that may be too wide."]}, "run_times": {"this_property": ["r²SCAN+rVV10 relaxation in a fixed cell, 7 runs (34 atoms, 72 k-points): from 29 s (2 steps) to 61 s (5 steps) on 16 vCPUs (AMD EPYC), summing to 5.0 min.", "r²SCAN+rVV10 single point with band energies, 3 runs (34 atoms, 16 k-points, bands at 24 k-points): 17 to 22 s each on 16 vCPUs (AMD EPYC), summing to 57 s.", "Together these used 95 vCPU-minutes."]}}